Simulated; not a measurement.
{"formula": "ScZr4P5", "space_group": "I4/mmm", "property": "orbital make-up of the electronic states", "method": {"name": "r²SCAN, with Löwdin's projections of the states", "program": "our DFT code", "known_error": "In our tests on 61 crystals, our DFT code and VASP agreed within 0.05 eV on a centre and 1 point on a share nine times in ten, but another choice of orbitals often changes a share by 10 to 60% of itself, and typically moves a centre by 0.1 eV, or by 0.3 for an early metal's d and 0.7 for a metal's p."}, "notes": ["Our DFT code projects the states on free atoms' orbitals, made orthogonal by Löwdin's method, and our own script averages over energy, so counts and shares are approximate.", "A shell's centre is the mean energy of the middle 80% of its filled states, over all its element's atoms, and its marks are the means around their 10% and 90% points. Its count includes its share of the bonds, so a formally empty shell has one too.", "Energies are from the Fermi level, and states are counted down to −17 eV. A shell may have gaps between its marks, so its centre is a mean and needn't be a level. Weight in a distant band can pull a mark far out, and the centre too.", "Densities of states are of both spins, and are converged to about 5%, except beside narrow peaks and in dips. Those at the Fermi level are averaged over about 0.1 eV, so beside a steep edge they take in its tail.", "The rest of the states lies in shells that aren't named, such as most elements' outer s, or in no orbital, as between the atoms. Most metals' empty p shells aren't projected on, so their neighbours' counts and shares take in part of that weight.", "The d shell of Sc is wide enough to take in part of the neighbours' states, so its weight in the filled states and at the Fermi level can be too high."], "structure": {"cell": {"a": 3.742, "c": 26.484}, "sites": [["Sc", "2a", 0, 0, 0], ["Zr", "4e", 0, 0, 0.2001], ["Zr", "4e", 0, 0, 0.4], ["P", "2b", 0, 0, 0.5], ["P", "4e", 0, 0, 0.0997], ["P", "4e", 0, 0, 0.3]], "relaxed_in": "r²SCAN", "starting_structure": "a calculated one from the Alexandria database"}, "values": {"filled_shells": {"Sc 3d": {"electrons_per_atom": 1.9, "centre_eV": -3.27, "lower_mark_eV": null, "upper_mark_eV": -0.8}, "Zr 4d": {"electrons_per_atom": 3.1, "centre_eV": null, "lower_mark_eV": null, "upper_mark_eV": -0.5}, "P 3p": {"electrons_per_atom": 3.9, "centre_eV": -3.98, "lower_mark_eV": -5.5, "upper_mark_eV": -2.3}}, "states_at_the_fermi_level_per_eV_per_atom": 0.41, "mean_states_per_eV_per_atom_in_ranges_from_the_fermi_level": {"−1.5 to 0 eV": 0.25, "−0.3 to 0 eV": 0.38, "0 to 0.3 eV": 0.45, "0 to 1.5 eV": 0.63}, "shares_at_the_fermi_level_percent": {"Zr 4d": 68, "P 3p": 14, "Sc 3d": 11, "the rest": 7}, "states_at_the_fermi_level_per_eV_per_atom_of_its_element": {"Sc 3d": 0.46, "Zr 4d": 0.71, "P 3p": 0.11}}, "ground_state": {"method": "r²SCAN", "program": "our DFT code", "energy_above_hull_meV_per_atom": 29, "magnetic_order": "none"}, "notes_on_the_results": {"notes": ["Part of Zr 4d lies far down, among the s bands, which pull its lower mark down to −8.6 eV, and can pull its centre too, which comes out at −3.61 eV, so neither is given as a value.", "Part of Sc 3d lies far down, among the s bands, which pull its lower mark down to −8.3 eV, so that isn't given as a value.", "Within 1.5 eV of the Fermi level the density of states, per eV and atom and averaged over about 0.1 eV, is highest (0.87) at the upper end of that range. Within 1.5 eV of the Fermi level it is lowest (0.13) at the lower end of that range."]}, "run_times": {"this_property": ["Our DFT code, r²SCAN single point with density of states (10 atoms, 10×10×10 k-mesh, 18×18×18 k-mesh for the density of states): 32 s on 16 vCPUs (AMD EPYC)."]}}